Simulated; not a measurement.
{"formula": "Mg2SnO4", "space_group": "Fd-3m", "property": "pair of antisites", "of": {"defect": "Mg and Sn on each other's sites", "charge": 0}, "method": {"name": "r²SCAN supercell, relaxed in a fixed cell", "program": "dft", "known_error": "It wasn't checked against measurement; in our tests larger cells changed it by up to 0.52 eV, and may change it by more where the two atoms aren't neighbours or leave their sites."}, "notes": ["Two nearby atoms of unlike elements, from among Mg and Sn, were exchanged in a supercell of 84 atoms that repeats every 10.5 Å, and all atoms were relaxed in the fixed cell.", "Only the neutral defect was calculated, though in a crystal with a gap a charged one may cost less.", "The values leave out spin–orbit coupling.", "The remaining notes are on the crystal's structure and ground state.", "The gap in r²SCAN is typically 20 to 30% too narrow, by our tests."], "caution": "The crystal's structure or ground state is in some doubt; see the notes after the results.", "values": {"energy_to_exchange_two_nearby_atoms_eV": 1.6}, "structure": {"origin_choice": 2, "cell": {"a": 8.572}, "sites": [["Mg", "16c", 0, 0, 0], ["Sn", "8b", 0.375, 0.375, 0.375], ["O", "32e", 0.2424, 0.2424, 0.2424]], "relaxed_in": "r²SCAN", "starting_structure": "a calculated one from the Alexandria database"}, "ground_state": {"method": "r²SCAN", "program": "dft", "energy_above_hull_meV_per_atom": 37, "magnetic_order": "none"}, "notes_on_the_results": {"notes": ["The pair is Mg–Sn (3.55 Å), whose exchange takes 1.60 eV.", "The mean distance to the atoms that were nearest to each site goes from 2.08 to 2.06 Å with Sn on Mg's site (6 O) and from 1.97 to 2.00 Å with Mg on Sn's site (4 O).", "The crystal's gap in r²SCAN is 2.73 eV, and the swap leaves 12.0 electrons in it, about 0.5 eV above the valence band. Further filled levels lie up to about 0.2 eV above the valence band.", "A learned potential (PET-OMat) gave DFT its first guess, and found no other low minimum by pushing the atoms around this pair, leaving aside any in which it goes back.", "The remaining notes are on the crystal's structure and ground state.", "The crystal lies 37 meV per atom above another structure of this formula, one from Alexandria in space group P4_122."]}, "run_times": {"this_property": ["The learned potential PET-OMat, relaxations of a supercell with an antisite pair (84 atoms, 1 defect position): 41 s on 16 vCPUs (Intel Xeon).", "r²SCAN relaxation in a fixed cell, 2 runs (84 atoms, 6 k-points): 18 s (5 steps) and 21 s (4 steps) on 16 vCPUs (AMD EPYC).", "r²SCAN single point, 3 runs (84 atoms): from 25 s (6 k-points, spin-polarised) to 53 s (3×3×3 k-mesh) on 16 vCPUs (AMD EPYC), summing to 1.8 min.", "r²SCAN single point, 2 runs (14 atoms): 6 s (36 k-points) and 13 s (162 k-points) on 4 vCPUs (AMD EPYC).", "Together these used 51 vCPU-minutes.", "Its runs, timed or not, include those on the perfect crystal."]}}